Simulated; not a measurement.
{"formula": "La6PuO12", "space_group": "R-3", "property": "relaxed structure and formation energy", "method": {"name": "r²SCAN+U (U = 1 eV on Pu)", "program": "dft", "known_error": "On 18 oxides and halides of Np and Pu in our tests, each left out of the fit of its elements' energies, it missed measured formation enthalpies by 0.04 eV per atom on average, but, partly against estimated enthalpies, it put some halides 0.05 to 0.27 too low."}, "notes": ["A learned potential took the relaxation's first steps, and DFT finished it. No distortion of lower symmetry was looked for, except any that an order of spins or orbitals brings, so the crystal may be unstable against one.", "The values with spin–orbit coupling rest on a further run, with no atom moved and the spins started along c. All the others leave it out.", "The hull is built from a list of measured and predicted phases of these elements, in the same method. Most of those were relaxed by a learned potential and then loosely by DFT, which in a few left the potential's cell as it was.", "The energies of the metals with a U, and of O₂, F₂ and Cl₂, each have a shift that is fitted to measured formation enthalpies.", "The density takes Pu's mass number as 244.", "A label such as O1 counts that element's sites, in the structure's order.", "The formation energy is relative to double hcp La, Pu's fitted energy and O₂'s fitted energy.", "Our list of phases has no other structure of this formula, so none was compared.", "The moments on plutonium are the spins alone, without the orbital moment, which opposes the spin and is usually as large or larger. The real moments on plutonium, and their order, may be quite different, or they may vanish.", "Plutonium has no stable isotope, so this crystal is radioactive.", "The formation energy isn't corrected for spin–orbit coupling.", "In our tests on NpO₂ and PuO₂, the gap in r²SCAN+U was 0.9 to 1.4 eV too narrow (against the measured gaps in McCleskey et al., J. Appl. Phys. 113, 013515, 2013).", "r²SCAN+U can choose the wrong magnetic order, or give one to a crystal that really has none."], "caution": "Some of these results are doubtful; see the notes after them.", "values": {"formation_energy_eV_per_atom": -3.635, "energy_above_hull_meV_per_atom": 0, "band_gap_eV": 1.46, "gap_is_direct": false, "least_direct_gap_eV": 1.48, "density_g_per_cm3": 6.69, "volume_Å3_per_atom": 16.59, "magnetic_order": "ferromagnetic", "kind_of_order_is_decided_in_this_method": false, "net_moment_μB_per_formula_unit": 2.0, "band_gap_with_spin_orbit_eV": 1.4, "dimensions_of_bonding": 3, "is_polar": false, "nearest_neighbours_Å": {"Pu–O": 2.09, "La–O": 2.35}, "neighbours": {"La": "7 O at 2.35 to 2.78 Å", "Pu": "6 O at 2.09 Å [PuO₆ octahedron, angles 84 to 96°]", "O1": "4 La at 2.35 to 2.45 Å", "O2": "1 Pu at 2.09 Å and 3 La (1 at 2.56, 1 at 2.58 and 1 at 2.78 Å)"}, "shortest_distances_of_other_pairs_Å": {"La–La": 3.82, "La–Pu": 3.84}, "lowest_mixture_of_other_formulas": [{"formula": "La3PuO7", "space_group": "Cmcm", "share_of_atoms": 0.579, "formation_energy_eV_per_atom": -3.647, "structure_is_from": "Alexandria"}, {"formula": "La2O3", "space_group": "P-3m1", "share_of_atoms": 0.263, "formation_energy_eV_per_atom": -3.771, "structure_is_from": "the Materials Project"}, {"formula": "La2O2(O2)", "space_group": "C2/m", "share_of_atoms": 0.158, "formation_energy_eV_per_atom": -3.24, "structure_is_by_analogy": true}], "energy_above_that_mixture_meV_per_atom": -20}, "structure": {"cell": {"a": 10.448, "c": 10.001}, "sites": [["La", "18f", 0.0445, 0.2538, 0.6466], ["Pu", "3a", 0, 0, 0], ["O", "18f", 0.0356, 0.2262, 0.4033], ["O", "18f", 0.0418, 0.1887, 0.8934]], "relaxed_in": "r²SCAN+U (U = 1 eV on Pu)", "before_relaxation": {"source": "a calculated one from the Alexandria database", "space_group": "R-3", "cell": {"a": 10.475, "c": 10.031}, "sites": [["La", "18f", 0.044, 0.2534, 0.6464], ["Pu", "3a", 0, 0, 0], ["O", "18f", 0.0351, 0.2259, 0.4031], ["O", "18f", 0.04, 0.1882, 0.8929]]}}, "notes_on_the_results": {"notes": ["Another state ties with parallel spins, which are shown by convention.", "The lowest orders that were compared lie within 1 meV per magnetic atom of each other, so in this method the crystal would order only below about 10 K, if at all, unless other pairs of spins couple more strongly.", "Through its 7 O, La shares edges with 8 La and 1 Pu, and corners with 2 La and 1 Pu. Through its 6 O, Pu shares edges with 6 La, and corners with 6 La.", "The relaxed crystal is itself among the listed phases, one built by analogy with a form of La₆UO₁₂.", "The magnetic order is undecided, since the lowest states are too close to rank with confidence.", "The gap depends on the order: in r²SCAN+U and on the same k-points, another state, with opposed spins and no net moment, has a gap that is 0.09 eV wider.", "An order of the f orbitals shifts atoms by up to 0.02 Å, which is averaged out in the structure that is given. Before that averaging, Pu has 6 O (2 at 2.07, 2 at 2.08 and 2 at 2.10 Å).", "Occupations of the f shells' natural orbitals, out of 1 for each spin, with U = 1 eV on Pu: Pu, majority 0.99 × 2, 0.50, 0.48, 0.34, 0.20, 0.17 and minority 0.28, 0.26, 0.24, 0.15, 0.12, 0.08, 0.00. These 5f orbitals are found without spin–orbit coupling, which would mix them, so the real states are combinations of them.", "The electrons with a U may settle in several states, and this is the lowest that a search found in this cell. The orbitals with a U have less symmetry than the starting structure, and the atoms were free to follow.", "The band gap is indirect, from the zone-boundary point k = (0.5, 0, 0.5) to the zone-boundary point k = (0.5, 0.5, 0). Both edges of the gap belong to the majority spin. The least direct gap within one spin lies at the zone-boundary point k = (0.5, 0, 0.5). Here k is in the reciprocal axes of the conventional cell."]}, "run_times": {"relaxation_and_ground_state": ["The learned potential PET-OMat, first guess at the structure, which DFT may not use (19 atoms): 7 s on 4 vCPUs (AMD EPYC).", "r²SCAN+U single point, 7 runs (19 atoms): from 36 s (36 k-points, light settings) to 3.8 min (54 k-points, spin-polarised) on 4 vCPUs (Intel Xeon), summing to 12 min.", "r²SCAN+U single point, 17 runs (spin-polarised): from 14 s (19 atoms, 36 k-points, light settings) to 60 s (19 atoms, 54 k-points) on 16 vCPUs, summing to 8.8 min.", "r²SCAN+U search for the lowest filling of the orbitals, 3 runs (19 atoms, spin-polarised, light settings): from 49 s (12 k-points) to 11 min (3×3×3 k-mesh) on 4 vCPUs (Intel Xeon), summing to 12 min.", "r²SCAN+U relaxation, 6 runs (spin-polarised): from 87 s (19 atoms, 144 k-points, 2 steps) to 7.9 min (19 atoms, 36 k-points, 15 steps) on 16 vCPUs, summing to 27 min.", "r²SCAN+U single point with band energies, 4 runs (19 atoms, spin-polarised): from 46 s (144 k-points, bands at 15 k-points) to 94 s (144 k-points, bands at 29 k-points) on 16 vCPUs, summing to 4.2 min.", "r²SCAN+U+SOC single point with band energies (19 atoms, 3×3×3 k-mesh, bands at 19 k-points): 3.6 min on 16 vCPUs (Intel Xeon).", "Together these used 13 vCPU-hours."]}}